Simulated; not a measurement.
{"formula": "KTl2AsCl6", "space_group": "R-3", "property": "effective masses", "method": {"name": "r²SCAN+rVV10 without spin–orbit coupling or phonons, as the bare bands' conductivity masses, averaged over each edge's carriers at 300 K", "program": "The DFT code and BoltzTraP2 26.3.1", "known_error": "We have no test on bands as narrow as its holes', whose masses depend strongly on the functional, and whose real carriers often hop as small polarons, while in our tests the electrons' masses of 12 semiconductors were 8% off HSE06's."}, "notes": ["A carrier's mass is the harmonic mean over directions.", "The distance to the next band is the least at one k-point, among the states within 0.1 eV of the edge.", "Spin–orbit coupling on its heavy atoms can change the masses markedly.", "Coordinates of k are in the reciprocal axes of the conventional cell.", "The remaining notes are on the crystal's structure and ground state.", "Without spin–orbit coupling, the gap in r²SCAN+rVV10 of a halide of Tl or Pb is typically about 10% too narrow."], "values": {"electron_mass_mₑ": 1.4, "electron_masses_by_direction_mₑ": {"in the ab plane": 1.6, "along c": 1.0}, "electron_density_of_states_mass_mₑ": 2.8, "effective_density_of_conduction_states_at_300_K_per_cm3": 1.2e+20, "conduction_bottom_at": "zone-boundary point k = (0.5, 0, 0.5)", "distance_to_the_next_conduction_band_eV": 0.1, "hole_mass_mₑ": 3.5, "hole_masses_by_direction_mₑ": {"in the ab plane": 4.8, "along c": 2.2}, "hole_density_of_states_mass_mₑ": 3.2, "effective_density_of_valence_states_at_300_K_per_cm3": 1.5e+20, "valence_top_at": "zone-boundary point k = (0, 0, 1.5)", "distance_to_the_next_valence_band_eV": 0.43}, "structure": {"cell": {"a": 7.826, "c": 16.632}, "sites": [["K", "3a", 0, 0, 0], ["Tl", "6c", 0, 0, 0.2616], ["As", "3b", 0, 0, 0.5], ["Cl", "18f", 0.0476, 0.2807, 0.5868]], "relaxed_in": "r²SCAN+rVV10", "starting_structure": "a calculated one from the Alexandria database"}, "ground_state": {"method": "r²SCAN+rVV10", "program": "dft", "energy_above_hull_meV_per_atom": 39, "magnetic_order": "none"}, "run_times": {"this_property": ["r²SCAN+rVV10 single point with band energies (10 atoms, 50 k-points, bands at 30 k-points): 26 s on 4 vCPUs (Intel Xeon).", "r²SCAN+rVV10 single point with band energies, 4 runs (10 atoms, 50 k-points): from 8 s to 12 s (both of those: bands at 320 k-points) on 16 vCPUs, summing to 41 s.", "BoltzTraP2, band interpolation and Boltzmann transport (10 atoms, 5 bands, 487 irreducible k-points): 7 s on 4 vCPUs (Intel Xeon).", "Together these used 13 vCPU-minutes."]}}